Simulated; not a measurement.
{"subject": "a clean grain boundary", "material": "Ta (bcc)", "boundary": "Σ11 (110) twist boundary", "method": "Plane-wave PAW DFT in our DFT code, at 0 K, without vibrations or spin–orbit coupling. The cell is a periodic bicrystal of 143 atoms, with two equivalent boundaries about 15 Å apart. r²SCAN relaxed its atoms (to 0.01 eV/Å, from a shaken start in place of the program's test for saddles) and its third vector, with the other two held at r²SCAN's bulk lattice. The boundary's energy is the bicrystal's excess over the perfect crystal, on the same k-points in the plane. The work of separation is the energy to part one boundary into two faces in the same repeat, so it has no plastic work and no larger reconstruction. The faces are as the cut leaves them, and may keep part of the boundary. r²SCAN relaxed the faces on a coarser mesh, and their energy is on the bicrystal's. The values in PBEsol and RPBE are single points on r²SCAN's structures, scaled evenly to each method's own bulk volume. The bicrystal's mesh has 48 k-points, a Gaussian smearing of 0.15 eV is extrapolated to none, and the smooth cutoff's middle is 450 eV in r²SCAN, 450 eV in PBEsol and 450 eV in RPBE. The search for lower electronic states was on for these energies.", "search": "Potentials only proposed the structures. 1,538 trials, many with annealing, varied the grains' slide and the boundary's number of atoms, in one coincidence cell alone. Most ran on the learned potential NEP89, and the learned potential PET-MAD ranked the best. The first two searches, which were independent, ended on the same energy. r²SCAN relaxed 3 candidates, and this is the lowest that ended soundly, or the simplest within 0.003 J/m² plus 0.7% of it. The cut is the weakest that the potential found among 108 flat and wavy ones.", "lab_check": "This sort missed its lab check, of clean boundaries in metals. The median of three of our higher-energy boundaries stood for a polycrystal. The energies were measured hot, and ours are at 0 K. Works of separation are unchecked.", "our_tests": "These are of samples from all our crystals. Of 62 boundaries searched again, about three times as long and from other seeds, 4 fell by 3 to 5% in energy and no other by over 1%. In 30, grains 1.7 times as thick changed the energy by 1.3% on average (at most 6.5%), and the excess volume by 0.03 Å (10% of its mean). Relaxing 13 again, with no symmetry and the program's own tolerances and test for saddles, left 12 within 0.5%, while one grain of the other transformed. On six, VASP's r²SCAN was within 3% of our DFT code's in the work of separation, and in the energy within 4%, or 0.003 J/m² for a twin of 0.02.", "doubts": ["Some of these results are doubtful; see the notes after them."], "geometry": {"disorientation_deg": 50.5, "lower_grain's_directions": {"x": "[1-13]", "y": "[3-3-2]"}, "r²SCAN_lattice_constants_A": [3.305, 3.305, 3.305], "in_series": ["twist on (110), at 50.5° (the twist angle)"]}, "boundary_energy_J_m2": {"r²SCAN": 0.707, "PBEsol": 0.692, "RPBE": 0.655}, "work_of_separation_J_m2": {"r²SCAN": 4.43, "PBEsol": 4.51, "RPBE": 3.81}, "agreement": "The methods agree on the sign of the boundary's energy, and span 7% of r²SCAN's value. The methods agree on the sign of the work of separation, and span 16% of r²SCAN's value.", "r²SCAN_plain_faces": {"about": "r²SCAN relaxed the perfect crystal's slab, 14 Å thick or more and in its smallest repeat, at the flat cut on this plane that the potential found weakest. Where the grains' planes differ, it's the mean of their two slabs. The work to those faces is the work of that cleaving less the boundary's energy.", "work_of_cleaving_the_perfect_crystal_J_m2": 5.14, "work_of_separation_to_those_faces_J_m2": 4.43}, "r²SCAN_form": {"about": "A bond joins atoms within 3.99 Å. An atom is disturbed if its nearest shells, of twelve or more atoms, lie, as a root mean square, over a tenth of the shortest bond from their places in either grain. A hole's radius is the distance from its middle to the nearest nucleus. Counts are for one boundary.", "excess_volume_A3_per_A2": 0.09, "repeat_in_coincidence_cells": 1, "repeat's_area_A2": 85.0, "the_boundary's_plane_is": "no mirror or glide plane", "disturbed_atoms_per_nm2": 23.5, "net_bonds_missing_per_nm2": 1.2, "bonds_cut_in_separation_per_nm2": 50.6, "shortest_distances_A": {"bicrystal": {"Ta–Ta": 2.71}, "bulk": {"Ta–Ta": 2.86}}, "roomiest_hole's_radius_A": {"bicrystal": 2.1, "bulk": 1.85}}, "r²SCAN_sites": {"about": "The 11 most disturbed of the boundary's unlike sites, and then the bulk's.", "columns": ["element", "height_over_the_boundary_A", "in_each_repeat", "bonds", "shortest_bond_A", "mean_bond_A", "voronoi_volume_A3", "bader_charge_e"], "rows": [["Ta", 1.14, 2, 14, 2.84, 3.08, 18.9, 0.11], ["Ta", 1.14, 2, 14, 2.82, 3.08, 18.9, 0.11], ["Ta", 1.15, 2, 14, 2.76, 3.1, 19.0, 0.06], ["Ta", 1.15, 2, 14, 2.75, 3.1, 19.0, 0.04], ["Ta", 1.2, 2, 15, 2.71, 3.18, 18.9, -0.05], ["Ta", 1.22, 2, 14, 2.71, 3.12, 18.7, -0.07], ["Ta", 1.32, 2, 13, 2.71, 3.03, 18.1, -0.12], ["Ta", 1.32, 2, 13, 2.71, 3.03, 17.9, -0.11], ["Ta", 1.3, 2, 14, 2.75, 3.09, 18.0, -0.07], ["Ta", 1.28, 2, 14, 2.76, 3.08, 18.0, -0.06], ["Ta", 1.25, 2, 14, 2.76, 3.07, 17.9, -0.06], ["Ta", "bulk", null, 14, 2.86, 3.05, 18.0, 0.0]]}, "r²SCAN_other_forms": [{"repeat_in_coincidence_cells": 1, "boundary_energy_J_m2": 0.795, "excess_volume_A3_per_A2": 0.2}], "r²SCAN_structure": {"about": "The relaxed bicrystal, in Cartesian Å. One boundary lies at z = 15.29, and the other at about -1.", "cell": [[5.48, 0.0, 0.0], [0.0, 15.501, 0.0], [-1.605, -2.116, 30.566]], "atoms": ["Ta 3.82 8.38 0.03", "Ta 0.14 0.09 0.05", "Ta 2.00 4.22 0.09", "Ta 4.95 2.86 0.12", "Ta 4.51 5.58 0.13", "Ta 1.47 6.94 0.15", "Ta 2.50 1.51 0.16", "Ta 2.00 11.98 2.34", "Ta 4.94 10.58 2.34", "Ta 4.53 13.38 2.35", "Ta 2.43 9.18 2.37", "Ta 1.55 14.78 2.38", "Ta -0.03 7.78 2.41", "Ta 4.01 0.67 2.42", "Ta 3.48 3.51 2.43", "Ta 0.51 4.95 2.43", "Ta 2.99 6.37 2.44", "Ta 0.99 2.09 2.44", "Ta 3.48 11.27 4.68", "Ta 0.51 12.68 4.68", "Ta 0.98 9.87 4.70", "Ta 3.01 14.08 4.70", "Ta 3.96 8.47 4.72", "Ta 0.02 -0.01 4.72", "Ta 1.48 7.06 4.73", "Ta 2.50 1.40 4.74", "Ta 4.48 5.64 4.74", "Ta 4.99 2.81 4.75", "Ta 1.99 4.23 4.75", "Ta 1.99 11.98 7.03", "Ta 4.97 10.57 7.03", "Ta 4.49 13.39 7.04", "Ta 2.48 9.16 7.05", "Ta 1.50 14.80 7.05", "Ta 0.00 7.75 7.06", "Ta 3.98 0.70 7.07", "Ta 3.00 6.34 7.07", "Ta 0.99 2.11 7.08", "Ta 0.51 4.93 7.09", "Ta 3.49 3.52 7.09", "Ta 3.49 11.27 9.37", "Ta 0.49 12.69 9.37", "Ta 1.00 9.86 9.38", "Ta 2.98 14.10 9.38", "Ta 4.00 8.44 9.39", "Ta -0.02 0.01 9.40", "Ta 1.52 7.03 9.41", "Ta 2.47 1.42 9.42", "Ta 4.50 5.63 9.42", "Ta 4.97 2.82 9.44", "Ta 2.00 4.23 9.44", "Ta 4.49 13.41 11.68", "Ta 2.49 9.13 11.68", "Ta -0.51 10.55 11.69", "Ta 2.00 11.99 11.70", "Ta 1.47 -0.67 11.70", "Ta 0.03 7.72 11.71", "Ta 3.93 0.72 11.74", "Ta 3.05 6.33 11.75", "Ta 0.95 2.12 11.78", "Ta 0.54 4.92 11.78", "Ta 3.48 3.52 11.78", "Ta 2.98 13.99 13.96", "Ta 4.01 8.56 13.97", "Ta 0.97 9.92 13.99", "Ta 0.53 12.64 14.00", "Ta 3.48 11.28 14.03", "Ta -0.14 -0.09 14.07", "Ta 1.66 7.12 14.09", "Ta 4.68 5.69 14.14", "Ta 2.06 4.23 14.14", "Ta 2.28 1.35 14.14", "Ta -0.60 2.80 14.14", "Ta 2.12 11.99 16.43", "Ta -0.70 10.55 16.43", "Ta -0.50 13.44 16.43", "Ta 1.90 9.10 16.44", "Ta 2.52 -0.63 16.49", "Ta 4.32 7.66 16.51", "Ta 0.70 3.52 16.54", "Ta 3.65 4.89 16.57", "Ta 3.22 2.17 16.59", "Ta 0.18 0.81 16.61", "Ta 1.19 6.24 16.61", "Ta 0.70 11.27 18.79", "Ta 3.23 9.87 18.79", "Ta 3.65 12.68 18.79", "Ta 1.14 14.08 18.83", "Ta 0.25 8.47 18.83", "Ta 2.70 7.07 18.87", "Ta 4.15 -0.03 18.87", "Ta 2.18 4.24 18.87", "Ta -0.80 2.80 18.88", "Ta -0.32 5.66 18.89", "Ta 1.70 1.38 18.90", "Ta 2.18 11.98 21.13", "Ta -0.79 10.57 21.13", "Ta -0.32 13.39 21.14", "Ta 1.71 9.16 21.15", "Ta 4.20 7.76 21.17", "Ta 1.20 6.35 21.18", "Ta 2.67 -0.71 21.18", "Ta 3.68 4.93 21.19", "Ta 0.19 0.69 21.21", "Ta 0.68 3.52 21.21", "Ta 3.17 2.11 21.21", "Ta 0.70 11.28 23.48", "Ta 3.20 9.87 23.48", "Ta 3.69 12.69 23.48", "Ta 0.20 8.45 23.50", "Ta 2.68 7.04 23.51", "Ta 1.20 -1.40 23.51", "Ta -0.32 5.63 23.52", "Ta 2.16 4.22 23.54", "Ta 4.19 0.00 23.55", "Ta -0.82 2.81 23.56", "Ta 1.69 1.40 23.56", "Ta 2.18 12.00 25.79", "Ta -1.29 7.73 25.80", "Ta -0.81 10.59 25.80", "Ta -0.28 13.41 25.81", "Ta 1.69 9.15 25.81", "Ta 1.17 6.31 25.82", "Ta 3.63 4.91 25.86", "Ta 2.74 -0.69 25.86", "Ta 0.65 3.51 25.89", "Ta 0.23 0.71 25.89", "Ta 3.18 2.11 25.90", "Ta 3.70 12.58 28.08", "Ta 2.68 7.15 28.08", "Ta 0.65 11.22 28.10", "Ta 0.23 8.50 28.12", "Ta 3.17 9.86 28.15", "Ta -0.44 5.73 28.18", "Ta 1.35 -1.49 28.20", "Ta 1.98 4.29 28.25", "Ta -1.10 -0.06 28.25", "Ta 1.76 1.40 28.26", "Ta -0.91 2.83 28.26", "Ta -1.00 10.58 30.54", "Ta 1.81 9.15 30.55", "Ta 1.60 12.04 30.55", "Ta -0.81 7.69 30.55"]}, "notes_on_the_results": {"doubts": ["With all its atoms free, the cleaved cell's thin grains or its second boundary changed, and r²SCAN's work of separation was 4.43 J/m². So the half of it around that boundary was held, which can leave the work a few per cent high."]}, "run_times": ["search for the boundary's low forms, on the learned potential NEP89 (in LAMMPS) and the learned potential PET-MAD, 2 runs: 489 to 529 s each on 16 vCPUs (AMD EPYC).", "r²SCAN relaxation of the bulk, in our DFT code (1 atoms): 16 s on 16 vCPUs (AMD EPYC).", "r²SCAN relaxation of one form of the boundary, with single points of it and of the perfect crystal, in our DFT code, 3 runs (130 to 143 atoms): 1,401 to 1,950 s each on 32 vCPUs (AMD EPYC, Intel Xeon).", "r²SCAN single points of the bicrystal and the perfect crystal, in our DFT code, 2 runs (130 to 143 atoms): 110 to 173 s each on one H100.", "search for the weakest cut, on the learned potential PET-MAD, 2 runs (143 atoms): 94 to 149 s each on 16 vCPUs (AMD EPYC).", "r²SCAN relaxation and single point of the cleaved cell, in our DFT code, 2 runs (143 atoms): 125 to 140 s each on one H100.", "PBEsol relaxation of the bulk, in our DFT code (1 atoms): 15 s on 16 vCPUs (AMD EPYC).", "PBEsol single points of the bicrystal and the perfect crystal, in our DFT code (143 atoms): 108 s on one H100.", "PBEsol single point of the cleaved cell, in our DFT code (143 atoms): 69 s on one H100.", "RPBE relaxation of the bulk, in our DFT code (1 atoms): 19 s on 16 vCPUs (AMD EPYC).", "RPBE single points of the bicrystal and the perfect crystal, in our DFT code (143 atoms): 106 s on one H100.", "RPBE single point of the cleaved cell, in our DFT code (143 atoms): 58 s on one H100.", "search for the perfect crystal's weakest flat cut, on the learned potential PET-MAD (6 atoms): 17 s on 8 vCPUs (AMD EPYC).", "r²SCAN relaxation and single point of the cleaved cell, in our DFT code (6 atoms): 111 s on 8 vCPUs (AMD EPYC)."]}